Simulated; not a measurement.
{"step": "N2* → 2 N*", "face": "C54-TiSi₂(111)", "about": "Part of a network of reactions for the thermal atomic layer deposition of TiSi2 on itself. The slab was cut from the crystal at rev-vdW-DF2's lattice (a = 4.805, b = 8.267, c = 8.541 Å), and is 6.9 Å thick, with its lowest 42% of atoms held and Si outermost. In rev-vdW-DF2 it had the lowest surface energy of 26 endings of 9 low-index faces that aren't polar, each in its smallest cell, at chemical potentials midway between those of the film's equilibria with its two neighbouring solids. In rev-vdW-DF2's tests of this slab with Cl, CO and an adatom, a finer k-mesh than the energies' moved an energy of adsorption by up to 0.01 eV (1.1%), a wider cell (where the site was the same) by 0.006 eV (0.5%), and more held layers by 0.04 eV (3.5%), where the percentages are of those energies' mean size. The film is taken to be this form of the crystal, though it may grow in another, or be amorphous.", "method": "Plane-wave PAW DFT in our DFT code. rev-vdW-DF2 made the structures and vibrations, from starts that learned potentials proposed, and r²SCAN+rVV10, optB88-vdW and RPBE are single points on those structures. optB88-vdW is close kin to rev-vdW-DF2, so their agreement shows little, and RPBE has no dispersion, so it binds large fragments too weakly. A star marks what is adsorbed. Each fragment is alone in its cell on a clean face, where a film that grows is crowded and rough. Energies are electronic, with no zero-point energy unless they say so. The slab is Ti24Si48, with its lowest 30 atoms held, in a cell of 1.36 nm² by 20 Å, with a dipole correction. Its k-mesh is 2×2 shifted for structures and 3×3 for energies, which are extrapolated from a Gaussian smearing of 0.2 eV. Each energy had a search for lower electronic states. rev-vdW-DF2's also tested for a magnet, and the other methods have spin only where it found one. Wavenumbers are with the slab held still, so by the reduced mass the stretch of a bond to one of its atoms is too low, by up to about half where that atom is much the lighter. Reactants and products are each at their lowest found, and apart, from runs that aren't among those timed here. Free molecules and solids were relaxed in rev-vdW-DF2 too, in cells and meshes of their own, and each method has one cutoff for them and the slab. Atoms count as bonded within 1.22 times the sum of their covalent radii plus 0.1 Å, and hollows of different stacking aren't told apart.", "search": "The learned potential PET-MAD began 18 scans and 40 guesses with the bonds half made, and refined the lowest, which it also tried at 24 other places. Another learned potential climbed from 32 copies of the lowest tops. DFT tried 2 of the lowest paths, and a lower one may exist. Moves between sites and conformers are taken to be faster than the step. One calculator jumped between all these structures, which is the likely cause of any warning on its trajectory's energy.", "known_errors": ["Against 15 barriers of small molecules on Ru, Rh, Ir and NiAl, derived from measurements (three are those of functionals that match molecular beams, one of them RPBE), the mean absolute error was 0.41 eV (46% of the mean size) in rev-vdW-DF2, 0.50 (55%) in r²SCAN+rVV10, 0.35 (39%) in optB88-vdW and 0.16 (18%) in RPBE. On average rev-vdW-DF2 put the 7 from the gas 0.56 eV (77%) too low, the 5 splittings on the surface 0.29 eV (31%) too low and the 3 recombinations 0.28 eV (22%) too high. In rev-vdW-DF2, 29 differences between them of over 0.2 eV (0.87 on average) were 58% off, and 86% had the right sign. So rev-vdW-DF2 missed our pass mark (0.2 eV and 25%, with differences under 50% off and 85% right in sign). RPBE met it. Trends between faces are barely tested. No measured case had a halogen, a precursor or a large ligand, or was on Mo or a silicide.", "A random 162 steps were searched again on PET-MAD alone, about three times as hard and from another seed. In rev-vdW-DF2 its top was over 0.1 eV lower (about 14% of a typical barrier) in 24, and that much higher in 11. Only 10 of the lower ones were converged saddles that lead to the products, and those were at most 0.5 eV lower.", "As a test of the program alone, VASP made r²SCAN+rVV10 single points on the same structures for 1099 steps of smaller fragments without spin. Its barriers differed from our DFT code's by a mean 0.004 eV (0.6% of their mean size), and by at most 0.03."], "outcome": "The top is a saddle that was converged on DFT's forces, with a negative curvature along its mode. DFT relaxations from its two sides gave the structures before and after it. Those could stop at 0.05 eV/Å, so either may be a shelf and no true minimum.", "top_above_the_reactants_eV": {"rev-vdW-DF2": 0.77, "r²SCAN+rVV10": 0.79, "optB88-vdW": 0.76, "RPBE": 1.2, "range": "0.44 eV, 50% of their mean size (0.03 eV without RPBE)"}, "top_above_the_free_molecule_eV": {"rev-vdW-DF2": 0.42, "r²SCAN+rVV10": 0.45, "optB88-vdW": 0.4, "RPBE": 1.29, "range": "0.89 eV, 139% of their mean size (0.05 eV without RPBE)", "signs": "agree"}, "reaction_energy_eV": {"rev-vdW-DF2": -2.12, "r²SCAN+rVV10": -2.16, "optB88-vdW": -2.17, "RPBE": -1.49, "range": "0.68 eV, 34% of their mean size (0.05 eV without RPBE)", "signs": "agree"}, "rates": {"about": "By transition-state theory, at kT/h over the highest in free energy of the top and the two sides, with no tunnelling, diffusion or count of equivalent paths. Where two fragments meet, a constant is per site, and is to be multiplied by both coverages. The adsorbate's atoms vibrate harmonically on a rigid slab, with imaginary modes and those under 50 cm⁻¹ raised to that, which understates the entropy of what is loosely bound.", "°C": [200, 300, 400], "forward": {"rev-vdW-DF2_zero_point_change_to_the_top_eV": -0.05, "rev-vdW-DF2_prefactor_over_the_top_at_300_°C_per_s": "5.2e+11", "log10_rate_constant_per_s": {"rev-vdW-DF2": [4.1, 5.4, 6.3], "r²SCAN+rVV10": [3.9, 5.2, 6.2], "optB88-vdW": [4.2, 5.5, 6.4], "RPBE": [-0.5, 1.6, 3.1], "range": [4.7, 3.9, 3.3], "range_without_RPBE": [0.3, 0.3, 0.2]}}, "backward": {"rev-vdW-DF2_zero_point_change_to_the_top_eV": -0.04, "rev-vdW-DF2_prefactor_over_the_top_at_300_°C_per_s": "8.3e+12", "log10_rate_constant_per_s": {"rev-vdW-DF2": [-17.5, -12.2, -8.4], "r²SCAN+rVV10": [-18.2, -12.7, -8.9], "optB88-vdW": [-17.9, -12.5, -8.7], "RPBE": [-15.4, -10.4, -6.9], "range": [2.8, 2.3, 2.0], "range_without_RPBE": [0.7, 0.5, 0.5]}}, "from_the_gas": {"about": "Of an ideal gas that is trapped at every collision, and then either leaves or takes this step, on 15 sites a nm².", "collisions_per_site_and_s_at_10_Pa": [15000.0, 14000.0, 13000.0], "log10_chance_per_collision": {"rev-vdW-DF2": [-8.2, -7.4, -6.8], "r²SCAN+rVV10": [-8.5, -7.6, -7.0], "optB88-vdW": [-8.0, -7.2, -6.7], "RPBE": [-17.5, -15.0, -13.3], "range": [9.5, 7.8, 6.6], "range_without_RPBE": [0.5, 0.4, 0.3]}}}, "in_rev-vdW-DF2": {"apart": {"N2*": "N to 1 Ti", "N*": "N to 2 Si and 2 Ti"}, "along_the_path": {"before": {"eV_against_the_top_on_the_structures_mesh": -0.16, "parting_N1–N2_Å": 1.43, "bonded": "N to 2 Si and 2 Ti; N to 1 Si and 1 Ti"}, "top": {"eV_against_the_top_on_the_structures_mesh": 0.0, "parting_N1–N2_Å": 1.74, "bonded": "N to 2 Si and 2 Ti; N to 1 Si and 1 Ti"}, "after": {"eV_against_the_top_on_the_structures_mesh": -1.97, "parting_N1–N2_Å": 2.63, "bonded": "N to 2 Si and 2 Ti; N to 1 Si and 2 Ti"}}, "at_the_top": {"bonds_to_the_slab_Å": {"N1–Si(s)": [1.78, 1.87], "N1–Ti(s)": [2.19, 2.28], "N2–Si(s)": [1.74], "N2–Ti(s)": [1.94]}, "own_bonds_Å": {"N1–N2": 1.74}, "bader_charge_e": -2.73, "bader_charges_e": {"N1": -1.57, "N2": -1.16}, "work_function_eV": {"clean": 4.68, "with_it": 4.78}, "d_band_centre_of_the_bonded_atoms_when_clean_eV": 1.08, "largest_move_of_a_slab_atom_Å": 0.74, "wavenumbers_cm-1": "225i 258 357 502 639 647", "structure_Å": "N1 0.00 0.00 0.14; N2 -1.15 1.15 0.76; Ti(s) -0.24 -1.15 -1.81; Ti(s) -0.47 1.86 -0.91; Si(s) 1.59 0.34 -0.58; Si(s) -1.83 -0.39 0.28"}}, "notes": ["No barrier was sought between the gas and its adsorbed state."], "run_times": ["a search for a fragment's poses with the learned potential PET-MAD (74 atoms): 244 s on 16 vCPUs (AMD EPYC).", "a search for a step's saddles with the learned potential PET-MAD (74 atoms): 1,202 s on 16 vCPUs (AMD EPYC).", "rev-vdW-DF2 search for a saddle and its ends in our DFT code, with the learned potential PET-MAD choosing the steps (74 atoms): 463 s on 16 vCPUs (AMD EPYC).", "rev-vdW-DF2 relaxation of a slab in our DFT code (72 atoms): 25 s on 16 vCPUs (AMD EPYC).", "rev-vdW-DF2 single point on a slab in our DFT code, with a search for lower electronic states, 3 runs (72 to 74 atoms): 29 to 251 s each on 16 vCPUs (AMD EPYC).", "r²SCAN+rVV10 single point on a slab in our DFT code, with a search for lower electronic states, 2 runs (72 to 74 atoms): 90 to 109 s each on 16 vCPUs (AMD EPYC).", "optB88-vdW single point on a slab in our DFT code, with a search for lower electronic states, 2 runs (72 to 74 atoms): 26 to 30 s each on 16 vCPUs (AMD EPYC).", "RPBE single point on a slab in our DFT code, with a search for lower electronic states, 2 runs (72 to 74 atoms): 21 to 27 s each on 16 vCPUs (AMD EPYC).", "searches for saddles and their ends with a learned potential, and not DFT (74 atoms): 17 s on one shared H100.", "rev-vdW-DF2 force constants of an adsorbate by finite differences in our DFT code (74 atoms): 106 s on 16 vCPUs (AMD EPYC)."]}